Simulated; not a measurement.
{"fragment": "N2", "formula": "N2", "face": "RuAl(110)", "about": "Part of a network of reactions for the thermal atomic layer deposition of RuAl on itself. The slab was cut from the crystal at rev-vdW-DF2's lattice (a = 2.993 Å), and is 6.3 Å thick, with its lowest 50% of atoms held and Al and Ru outermost. In rev-vdW-DF2 its surface energy is 42% above that of the lowest face that was tried, (100), at chemical potentials midway between those of the film's equilibria with its two neighbouring solids. In rev-vdW-DF2's tests of this slab with Cl, CO and an adatom, a finer k-mesh than the energies' moved an energy of adsorption by up to 0.007 eV (0.4%), a wider cell (where the site was the same) by 0.01 eV (0.6%), and more held layers by 0.05 eV (2.7%), where the percentages are of those energies' mean size. The clean slab has no moment in rev-vdW-DF2, but r²SCAN+rVV10 has a magnetic state that is 1 meV an atom lower, which isn't used.", "method": "Plane-wave PAW DFT. rev-vdW-DF2 made the structures and vibrations, from starts that learned potentials proposed, and r²SCAN+rVV10, optB88-vdW and RPBE are single points on those structures. optB88-vdW is close kin to rev-vdW-DF2, so their agreement shows little, and RPBE has no dispersion, so it binds large fragments too weakly. A star marks what is adsorbed. Each fragment is alone in its cell on a clean face, where a film that grows is crowded and rough. Energies are electronic, with no zero-point energy unless they say so. The slab is Al32Ru32, with its lowest 32 atoms held, in a cell of 1.01 nm² by 22.5 Å, with a dipole correction. Its k-mesh is 2×2 shifted for structures and 3×3 for energies, which are extrapolated from a Gaussian smearing of 0.2 eV. Each energy had a search for lower electronic states. rev-vdW-DF2's also tested for a magnet, and the other methods have spin only where it found one. Free molecules and solids were relaxed in rev-vdW-DF2 too, in cells and meshes of their own, and each method has one cutoff for them and the slab. Atoms count as bonded within 1.22 times the sum of their covalent radii plus 0.1 Å, and hollows of different stacking aren't told apart. Wavenumbers are with the slab held still, so by the reduced mass the stretch of a bond to one of its atoms is too low, by up to about half where that atom is much the lighter.", "search": "The learned potential PET-MAD relaxed 40 starts, which were made by docking it at random sites. It then tried 16 changes to the lowest. Another learned potential relaxed 48 more starts. DFT relaxed 3 of the proposed structures.", "known_errors": ["Against 9 binding energies of H, O and small molecules on Ru, Rh and Ir, derived from measurements, the mean absolute error was 0.33 eV (29% of the mean size) in rev-vdW-DF2, 0.49 (43%) in r²SCAN+rVV10, 0.33 (29%) in optB88-vdW and 0.29 (25%) in RPBE. In rev-vdW-DF2, all of them were too strong. RPBE's error is mostly that of NH₃ and two alkanes, which it binds too weakly or not at all. In rev-vdW-DF2, 7 differences between them of over 0.2 eV (0.61 on average) were 25% off, and 100% had the right sign. So rev-vdW-DF2 missed our pass mark (0.2 eV and 25%, with differences under 50% off and 85% right in sign). Trends between faces are barely tested. No measured case had a halogen, a precursor or a large ligand, or was on Mo or a compound.", "A random 75 early fragments were searched again, about three times as hard and from another seed. In rev-vdW-DF2 that found a state over 0.1 eV lower (3% of a mean formation energy) in 6 of them, by at most 0.8 eV. The larger ones among them had had about 50 to 65 starts on PET-MAD, where later ones have 112."], "adsorption_energy_eV": {"reaction": "N2(g) → N2*", "rev-vdW-DF2": -0.93, "r²SCAN+rVV10": -0.99, "optB88-vdW": -0.91, "RPBE": -0.52, "range": "0.47 eV, 56% of their mean size (0.08 eV without RPBE)", "signs": "agree"}, "formation_energy_eV": {"reaction": "2 NH3(g) → N2* + 3 H2(g)", "rev-vdW-DF2": 0.76, "r²SCAN+rVV10": 1.0, "optB88-vdW": 0.64, "RPBE": 1.09, "range": "0.45 eV, 52% of their mean size (0.36 eV without RPBE)", "signs": "agree"}, "desorption": {"about": "Whole, by detailed balance with an ideal gas, assuming that every collision sticks with no barrier, on 15 sites a nm². It may react sooner. The adsorbate's atoms vibrate harmonically on a rigid slab, with imaginary modes and those under 50 cm⁻¹ raised to that, which understates the entropy of what is loosely bound.", "°C": [200, 300, 400], "rev-vdW-DF2_zero_point_change_on_adsorbing_eV": 0.06, "free_energy_of_adsorption_at_10_Pa_eV": {"rev-vdW-DF2": [0.17, 0.38, 0.6], "r²SCAN+rVV10": [0.11, 0.32, 0.54], "optB88-vdW": [0.19, 0.41, 0.62], "RPBE": [0.57, 0.79, 1.01]}, "log10_rate_constant_per_s": {"rev-vdW-DF2": [6.0, 7.5, 8.6], "r²SCAN+rVV10": [5.3, 7.0, 8.1], "optB88-vdW": [6.2, 7.7, 8.8], "RPBE": [10.3, 11.1, 11.7], "range": [5.0, 4.1, 3.6], "range_without_RPBE": [0.9, 0.7, 0.7]}}, "in_rev-vdW-DF2": {"bonded": "N to 1 Ru", "bonds_to_the_slab_Å": {"N2–Ru(s)": [1.97]}, "own_bonds_Å": {"N1–N2": 1.12}, "bader_charge_e": -0.27, "bader_charges_e": {"N1": 0.02, "N2": -0.29}, "work_function_eV": {"clean": 4.91, "with_it": 5.09}, "d_band_centre_of_the_bonded_atoms_when_clean_eV": -0.83, "largest_move_of_a_slab_atom_Å": 0.17, "wavenumbers_cm-1": "56 65 316 339 356 2129", "poses_and_their_eV_above_it_on_the_structures_mesh": [["N to 1 Ru", 0.0], ["N to 1 Ru (×2)", 0.37]], "structure_Å": "N1 0.00 0.00 3.23; N2 0.01 -0.01 2.11; Ru(s) 0.03 -0.02 0.14"}, "run_times": ["a search for a fragment's poses with the learned potential PET-MAD (66 atoms): 137 s on 16 vCPUs (AMD EPYC).", "relaxations with a learned potential, and not DFT (66 atoms): 2 s on one shared H100.", "rev-vdW-DF2 relaxation of a slab, 4 runs (64 to 66 atoms): 22 to 130 s each on 16 vCPUs (AMD EPYC, Intel Xeon).", "rev-vdW-DF2 single point on a slab, with a search for lower electronic states, 3 runs (64 to 66 atoms): 40 to 566 s each on 16 vCPUs (Intel Xeon).", "r²SCAN+rVV10 single point on a slab, with a search for lower electronic states, 2 runs (64 to 66 atoms): 60 to 61 s each on 16 vCPUs (AMD EPYC).", "optB88-vdW single point on a slab, with a search for lower electronic states, 2 runs (64 to 66 atoms): 35 to 61 s each on 16 vCPUs (AMD EPYC, Intel Xeon).", "RPBE single point on a slab, with a search for lower electronic states, 2 runs (64 to 66 atoms): 22 to 36 s each on 16 vCPUs (AMD EPYC, Intel Xeon).", "rev-vdW-DF2 force constants of an adsorbate by finite differences in the DFT code (66 atoms): 374 s on 16 vCPUs (Intel Xeon)."]}